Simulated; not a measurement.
{"formula": "Cu3S2", "space_group": "Cm", "property": "plasma frequency and Fermi velocity", "method": {"name": "r²SCAN", "program": "The DFT code and BoltzTraP2 26.3.1", "known_error": "In our tests on 28 metals, its plasma frequencies missed the measured ones by 13% in the median and were mostly too high, most of all in the magnets Fe and FeSn, at 1.7 and 2.6 times the measured."}, "notes": ["BoltzTraP2 interpolated the bands from 694 irreducible k-points. The sums over the Fermi surface are at 300 K, without spin–orbit coupling. The plasma frequency is Drude's, unscreened. All electrons are taken to have one mean free path λ, which isn't calculated. Correlations that make electrons heavier are left out."], "values": {"plasma_frequency_eV": 3.36, "rms_fermi_velocity_1e5_m_per_s": 3.78, "resistivity_times_mean_free_path_1e-16_ohm_m2": 16.9, "lowest_plasma_frequency_eV": 2.55, "highest_plasma_frequency_eV": 4.02, "resistivity_times_mean_free_path_along_best_axis_1e-16_ohm_m2": 12.0, "resistivity_times_mean_free_path_along_worst_axis_1e-16_ohm_m2": 29.3}, "structure": {"cell": {"a": 6.739, "b": 3.757, "c": 6.643, "beta": 107.45}, "sites": [["Cu", "2a", 0, 0, 0], ["Cu", "2a", 0.1247, 0, 0.6755], ["Cu", "2a", 0.5188, 0, 0.4086], ["S", "2a", 0.1709, 0, 0.3487], ["S", "2a", 0.65, 0, 0.8692]], "relaxed_in": "r²SCAN", "starting_structure": "a calculated one from the Alexandria database"}, "ground_state": {"method": "r²SCAN", "program": "dft", "energy_above_hull_meV_per_atom": 22, "magnetic_order": "none"}, "notes_on_the_results": {"notes": ["The plasma frequency is 4.02 eV along b, 3.36 at 16° from [10−1] and 2.55 at 15° from [101], with a root mean square of 3.36. On their own k-mesh, these sums have 0.49 states per eV and atom at the Fermi level.", "The resistivity times λ is 12.0 × 10⁻¹⁶ Ω m² along b, 16.7 at 18° from c and 29.3 at 18° from the normal to the bc plane, with a harmonic mean of 16.9.", "The remaining notes are on the crystal's structure and ground state.", "The crystal lies 22 meV per atom above another structure of this formula, one built by analogy with a form of Cu₃Se₂, in space group P-42_1m."]}, "run_times": {"this_property": ["r²SCAN single point with band energies, 2 runs (5 atoms, 576 k-points): 23 s (bands at 242 k-points) and 33 s (bands at 320 k-points) on 4 vCPUs (AMD EPYC).", "r²SCAN single point with band energies (5 atoms, 576 k-points, bands at 694 k-points): 11 s on 16 vCPUs (AMD EPYC).", "BoltzTraP2, band interpolation and Boltzmann transport, 2 runs (5 atoms, 5 bands): 5 s (242 irreducible k-points) and 6 s (694 irreducible k-points) on 4 vCPUs (AMD EPYC).", "Together these used 7.4 vCPU-minutes."]}}